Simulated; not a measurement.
{"formula": "C11H16Cl3N5Pd", "space_group": "P-1", "property": "effective masses", "method": {"name": "r²SCAN+rVV10 without spin–orbit coupling or phonons, as the bare bands' conductivity masses, averaged over each edge's carriers at 300 K", "program": "The DFT code and BoltzTraP2 26.3.1"}, "notes": ["A carrier's mass is the harmonic mean over directions.", "The distance to the next band is the least at one k-point, among the states within 0.1 eV of the edge.", "A density-of-states mass gives the effective density of states at 300 K, and can lie under the conductivity mass where a band isn't parabolic.", "Values are capped at 50 mₑ. A heavier mass is only rough, and the interpolation's noise can make it far too light.", "Coordinates of k are in the reciprocal axes of the conventional cell.", "The remaining notes are on the crystal's structure and ground state.", "In a crystal of molecules, the gap in r²SCAN+rVV10 was typically 35 to 45% narrower than by G₀W₀ in our tests."], "caution": "Some of these results are doubtful; see the notes after them.", "values": {"electron_mass_mₑ": 2.9, "electron_masses_by_direction_mₑ": {"along a": 1.0, "at 22° from [01−1]": 20, "at 11° from [1−1−1]": "over 50"}, "electron_density_of_states_mass_mₑ": 4.9, "effective_density_of_conduction_states_at_300_K_per_cm3": 2.7e+20, "conduction_bottom_at": "zone-boundary point k = (0.5, 0, 0.5)", "distance_to_the_next_conduction_band_eV": 0.01, "hole_mass_mₑ": 18, "hole_masses_by_direction_mₑ": {"at 14° from a": 10, "at 6° from b": 17, "at 2° from the normal to the ab plane": "over 50"}, "hole_density_of_states_mass_mₑ": 13, "effective_density_of_valence_states_at_300_K_per_cm3": 1.1e+21, "valence_top_at": "near k = (0.31, 0.49, 0.65)", "distance_to_the_next_valence_band_eV": 0.0}, "structure": {"cell": {"a": 8.2, "b": 8.446, "c": 11.504, "alpha": 79.25, "beta": 67.91, "gamma": 82.27}, "sites": [["Pd", "2i", 0.1022, 0.3167, 0.4334], ["C", "2i", 0.0083, 0.2031, 0.9653], ["C", "2i", 0.0507, 0.2225, 0.0675], ["C", "2i", 0.0933, 0.2885, 0.8464], ["C", "2i", 0.1764, 0.3273, 0.0528], ["C", "2i", 0.2137, 0.5765, 0.6358], ["C", "2i", 0.2132, 0.4005, 0.8312], ["C", "2i", 0.2547, 0.4183, 0.9352], ["C", "2i", 0.2668, 0.7812, 0.444], ["C", "2i", 0.3538, 0.8976, 0.1489], ["C", "2i", 0.378, 0.9776, 0.2492], ["C", "2i", 0.461, 0.9243, 0.8058], ["N", "2i", 0.0506, 0.5617, 0.6541], ["N", "2i", 0.1038, 0.803, 0.4496], ["N", "2i", 0.2973, 0.4944, 0.7135], ["N", "2i", 0.3174, 0.6767, 0.5346], ["N", "2i", 0.4004, 0.8562, 0.3515], ["H", "2i", -0.0138, 0.4863, 0.733], ["H", "2i", 0.088, 0.8803, 0.0228], ["H", "2i", 0.0835, 0.8863, 0.3799], ["H", "2i", 0.0711, 0.2626, 0.765], ["H", "2i", 0.2119, 0.3395, 0.1323], ["H", "2i", 0.2454, 0.8181, 0.1894], ["H", "2i", 0.2618, 0.0589, 0.2904], ["H", "2i", 0.3496, 0.5035, 0.9235], ["H", "2i", 0.3284, 0.9898, 0.0765], ["H", "2i", 0.3421, 1.0026, 0.8446], ["H", "2i", 0.4186, 0.5292, 0.7009], ["H", "2i", 0.4427, 0.6861, 0.5293], ["H", "2i", 0.4471, 0.8668, 0.733], ["H", "2i", 0.4737, 0.8241, 0.1039], ["H", "2i", 0.4732, 0.8301, 0.8817], ["H", "2i", 0.4835, 0.151, 0.6345], ["Cl", "2i", 0.0538, 0.889, 0.7851], ["Cl", "2i", 0.2847, 0.1676, 0.5342], ["Cl", "2i", 0.3294, 0.4635, 0.284]], "relaxed_in": "r²SCAN+rVV10", "starting_structure": "a measured one from the Crystallography Open Database"}, "ground_state": {"method": "r²SCAN+rVV10", "program": "dft", "energy_above_hull_meV_per_atom": 199, "magnetic_order": "none"}, "notes_on_the_results": {"notes": ["Electrons, whose edge lies at the zone-boundary point k = (0.5, 0, 0.5): 1.04 mₑ along a, 20.4 at 22° from [01−1] and 73 at 11° from [1−1−1], with a harmonic mean of 2.92. Their density-of-states mass, with all bands and valleys, is 4.90 mₑ. At the edge's own wavevector, the next band lies 0.09 eV higher. Among the states within 0.1 eV of the edge, that vertical distance falls to about 0.01 eV.", "Holes, whose edge lies at a point near k = (0.31, 0.49, 0.65): 10.1 mₑ at 14° from a, 16.7 at 6° from b and 94 at 2° from the normal to the ab plane, with a harmonic mean of 17.8. Their density-of-states mass, with all bands and valleys, is 12.6 mₑ. At the edge's own wavevector, the next band lies 0.08 eV lower. Among the states within 0.1 eV of the edge, that vertical distance falls to zero.", "The remaining notes are on the crystal's structure and ground state.", "Its volume ends 7% smaller than in the measured structure from which it began. The calculation leaves out thermal and zero-point expansion."], "on_the_method": {"known_error": "We have no test on crystals of molecules or on bands as narrow as its holes', whose masses depend strongly on the functional, and whose real carriers often hop as small polarons."}}, "run_times": {"this_property": ["r²SCAN+rVV10 single point with band energies, 6 runs (72 atoms, 18 k-points): from 6 s (bands at 1 k-point) to 2.3 min (bands at 320 k-points) on 16 vCPUs, summing to 7.0 min.", "BoltzTraP2, band interpolation and Boltzmann transport (72 atoms, 7 bands, 557 irreducible k-points): 5 s on 4 vCPUs (AMD EPYC).", "Together these used 1.9 vCPU-hours."]}}